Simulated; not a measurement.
{"film": "amorphous Sc₂O₃", "guest": "Nb", "method": "Plane-wave PAW DFT in our DFT code, at Γ, in fixed periodic cells with one added atom of the guest. Many starts were proposed by a learned potential, and r²SCAN found every structure here, with a cutoff of 330 eV, coarse grids and a held total spin. Energies are single points at those structures, with a free spin and the program's search for lower electronic states, in r²SCAN, r²SCAN+rVV10 and PBEsol at 570 eV, and in HSE06 and DD-PBE0 at 510 eV. (The cutoffs are smooth, and the program's warnings quote their upper ends, 10% higher.) Another method may prefer another site, spin or path than r²SCAN's. DD-PBE0 is PBE0 with 1/ε∞ of exact exchange, here 0.23. A full shell with a wide gap was tested for a magnetic state only in r²SCAN. There is no spin–orbit coupling, and no thermal or zero-point term. A cell's highest filled and lowest empty Kohn–Sham levels are given where they lie at the guest, shifted for its images, which can put them outside the gap.", "cells": "The film is modelled by 6 periodic cells, with no surface, which were chosen from 11 for a low energy and a wide gap. First the learned potential PET-MAD-S 1.6 quenched them from the melt at a median rate of about 300 K/ps, with springs to keep hot anions from pairing. r²SCAN, in an earlier build of our DFT code, then aged each by keeping whichever of over 100 local disturbances lowered it, and r²SCAN+rVV10 relaxed it to zero stress. This record uses 1 of them. Cell 1 is left out, as its film partly crystallised during the searches.", "check_against_measurements": "We found no measured energy of solution or charge level to check these against. Ten ions' bonds in silica, two silicate glasses and As₂Se₃ were a mean of 3.7% from those in X-ray absorption, and mostly too long, which missed our mark of 3%. The measured ions have compensating charges nearby, which these lack, and six are in a glass of another composition.", "known_errors": "Cells scatter by a median 0.14 eV, and in 10 trials another seed's first search moved the stablest energy by a mean of 0.15 eV (each about 6% of a typical one), and at worst by 0.65 eV. In cells four times as large, 9 energies at charge +1 moved by a mean of 0.02 eV (about 1%), 16 at +2 by 0.10 eV (2%), and 10 at higher charges by 0.25 eV (5%), and at worst by 0.53 eV. About a tenth of charged sites have a potential that is centred away from the guest, and can be further off. VASP's r²SCAN, at the same structures, differed from 21 energies of solution by a mean of 0.04 eV (1.5%). A search twice as hard found a site over 0.1 eV lower for 16 of 81 charges, and ended that much higher for 3. Real films have rarer and deeper sites, and other defects, than a few small cells do, and their density may differ.", "film_alone": {"atoms_in_a_cell": {"O": 63, "Sc": 42}, "density_g_per_cm3": 3.86, "r²SCAN_permittivity_at_Γ_as_a_median_of_three_cells": {"static": 20.17, "optical": 4.29}, "gap_at_Γ_eV": {"r²SCAN": 4.41, "r²SCAN+rVV10": 4.39, "PBEsol": 3.89, "HSE06": 5.64, "DD-PBE0": 6.2}}, "definitions": "An energy of solution is that of moving one atom from its own crystal (bcc Nb, relaxed in each semilocal method on a dense mesh), or from the vacuum, to the lowest site found in a cell. Any electrons go to or from the middle of that method's gap. A real contact sets another Fermi level, and each eV higher adds the charge × 1 eV, so a negative energy needn't mean that the metal dissolves. A charge is the whole cell's, and needn't be the guest's oxidation state. Its images are corrected by Kumagai and Oba's scheme. Charges from 0 to +5 were tried. A learned potential relaxed over 100 starts in a cell, in its voids and its bonds, and at each charge r²SCAN relaxed the lowest few and some others. In cell 1 r²SCAN also started from low sites found there for Ta, Re and V. In cell 2 r²SCAN also started from low sites found there for V and Re. The guest replaces no atom, so a slow reaction with the film could end lower. A charge has values only if r²SCAN leaves no loose electron, hole or spin in the film in at least half of the cells, though the film's own bonds may take up or give a pair of electrons. A level under 0 or over the gap lies in a band. Two of the film's atoms count as bonded up to 0.33 Å over their covalent radii's sum, unless both are Si, Ge, B or P and they share two or more N, O or C neighbours. A bond is listed as broken or made only if their distance also changes by over 0.5 Å, and a metal's contacts with metals, Si or Ge aren't listed.", "stablest_charge_at_mid-gap": {"r²SCAN": "+5", "r²SCAN+rVV10": "+5", "PBEsol": "+5", "HSE06": "+5", "DD-PBE0": "+5"}, "its_mean_energy_of_solution_eV": {"from_its_crystal": {"r²SCAN": -3.7, "r²SCAN+rVV10": -3.9, "PBEsol": -3.32}, "from_the_free_atom": {"r²SCAN": -10.12, "r²SCAN+rVV10": -10.66, "PBEsol": -11.03, "HSE06": -10.08, "DD-PBE0": -10.11}}, "references'_moments_μB": {"the_free_atom": 5.0}, "mean_charge_levels_over_the_valence_edge_eV": {"r²SCAN": {"+5/+4": 2.99, "+4/+3": 3.54, "+3/0": 3.88}, "r²SCAN+rVV10": {"+5/+4": 2.98, "+4/+3": 3.54, "+3/0": 3.87}, "PBEsol": {"+5/+4": 2.82, "+4/+3": 2.9, "+3/0": 3.46}, "HSE06": {"+5/+4": 3.62, "+4/+3": 4.3, "+3/0": 4.64}, "DD-PBE0": {"+5/+4": 3.9, "+4/+3": 4.58, "+3/0": 4.92}}, "methods_agree_on": {"the_stablest_charge": true, "the_sign_from_its_crystal": true, "the_sign_from_the_free_atom": true}, "by_charge": {"0": {"mean_from_its_crystal_eV": {"r²SCAN": 3.44, "r²SCAN+rVV10": 3.25, "PBEsol": 3.06}, "mean_from_the_free_atom_eV": {"r²SCAN": -2.98, "r²SCAN+rVV10": -3.51, "PBEsol": -4.65, "HSE06": -2.34, "DD-PBE0": -2.38}, "r²SCAN_lowest_sites": {"cell 2": {"from_its_crystal_eV": 3.44, "film's_bonds_changed": {"broken": {"Sc–O": 4}, "made": {"Sc–O": 5}}, "neighbours_Å": "O 1.94, O 1.99, O 2.08, O 2.25", "guest's_Bader_charge_e": 1.03, "cell's_moment_μB": 1.0, "guest's_Hirshfeld_moment_μB": 0.66, "atoms_within_3.6_Å_of_the_guest_xyz": "O -1.23 0.53 -1.41; O 1.65 1.05 -0.37; O 1.29 -1.47 0.70; O -1.86 -0.66 1.08; Sc 2.38 -0.84 -1.06; Sc 0.02 -1.61 2.35; Sc -2.70 1.00 0.02; Sc 1.64 2.11 1.48; O 1.30 -2.67 -1.86; Sc -2.22 -0.69 -2.66; O -1.75 -2.69 -1.60; O 0.38 3.52 0.63"}}}, "+3": {"mean_from_its_crystal_eV": {"r²SCAN": -1.58, "r²SCAN+rVV10": -1.77, "PBEsol": -1.48}, "mean_from_the_free_atom_eV": {"r²SCAN": -8.0, "r²SCAN+rVV10": -8.53, "PBEsol": -9.19, "HSE06": -7.8, "DD-PBE0": -7.83}, "r²SCAN_lowest_sites": {"cell 2": {"from_its_crystal_eV": -1.58, "charge_correction_in_that_eV": 0.59, "film's_bonds_changed": {"broken": {"Sc–O": 23}, "made": {"Sc–O": 24}}, "neighbours_Å": "O 1.91, O 2.04, O 2.07, O 2.13, O 2.16, O 2.28", "guest's_Bader_charge_e": 2.25, "cell's_moment_μB": 0, "highest_filled_level": {"over_the_film's_valence_edge_eV": 2.77, "share_on_the_guest": 0.42}, "atoms_within_3.6_Å_of_the_guest_xyz": "O -1.17 -0.58 -1.40; O 1.22 1.39 0.85; O 0.55 -0.97 1.74; O -1.52 1.04 1.06; O 1.68 -0.89 -1.01; O 0.06 1.68 -1.54; Sc 2.10 1.10 -1.37; Sc -1.20 2.63 -0.08; Sc 2.06 -2.37 0.34; Sc 1.42 0.54 2.92; Sc -3.14 -0.03 1.13; Sc -1.59 1.11 -2.82; O -2.22 -1.72 2.00"}}}, "+4": {"mean_from_its_crystal_eV": {"r²SCAN": -2.92, "r²SCAN+rVV10": -3.12, "PBEsol": -2.45}, "mean_from_the_free_atom_eV": {"r²SCAN": -9.34, "r²SCAN+rVV10": -9.88, "PBEsol": -10.15, "HSE06": -9.28, "DD-PBE0": -9.31}, "r²SCAN_lowest_sites": {"cell 2": {"from_its_crystal_eV": -2.92, "charge_correction_in_that_eV": 0.95, "film's_bonds_changed": {"broken": {"Sc–O": 33}, "made": {"Sc–O": 33}}, "neighbours_Å": "O 1.85, O 1.99, O 2.12, O 2.18, O 2.18, O 2.20", "guest's_Bader_charge_e": 2.52, "cell's_moment_μB": 1.0, "guest's_Hirshfeld_moment_μB": 0.65, "highest_filled_level": {"over_the_film's_valence_edge_eV": 2.66, "share_on_the_guest": 0.54}, "atoms_within_3.6_Å_of_the_guest_xyz": "O -1.00 -1.28 -0.88; O -1.25 0.93 1.23; O 1.61 -0.85 -1.09; O -0.57 1.56 -1.41; O 0.60 -1.27 1.67; O 1.76 1.16 0.62; Sc 1.92 -2.25 0.38; Sc -1.77 2.52 0.06; Sc 2.72 0.88 -1.29; Sc -3.12 0.07 1.58; O 0.20 3.50 0.18"}}}, "+5": {"mean_from_its_crystal_eV": {"r²SCAN": -3.7, "r²SCAN+rVV10": -3.9, "PBEsol": -3.32}, "mean_from_the_free_atom_eV": {"r²SCAN": -10.12, "r²SCAN+rVV10": -10.66, "PBEsol": -11.03, "HSE06": -10.08, "DD-PBE0": -10.11}, "r²SCAN_lowest_sites": {"cell 2": {"from_its_crystal_eV": -3.7, "charge_correction_in_that_eV": 1.54, "film's_bonds_changed": {"broken": {"Sc–O": 34}, "made": {"Sc–O": 34}}, "neighbours_Å": "O 1.83, O 1.91, O 2.04, O 2.07, O 2.08, O 2.21", "guest's_Bader_charge_e": 2.87, "cell's_moment_μB": 0, "lowest_empty_level": {"over_the_film's_valence_edge_eV": 3.13, "share_on_the_guest": 0.46}, "atoms_within_3.6_Å_of_the_guest_xyz": "O -1.06 -1.26 -0.80; O -1.20 0.90 1.19; O 1.52 -0.81 -1.08; O -0.51 1.47 -1.36; O 0.59 -1.24 1.55; O 1.78 1.17 0.58; Sc 1.97 -2.29 0.36; Sc -1.76 2.54 0.04; Sc 2.77 0.88 -1.29; O 0.23 3.48 0.18; Sc -3.13 0.04 1.56"}}}}, "charges_with_no_value": {"+1": "In r²SCAN an electron lies in the film, away from the guest, in most or all of the cells.", "+2": "In r²SCAN an electron lies in the film, away from the guest, in most or all of the cells."}, "run_times": ["the guest's starting places, by geometry alone: 6 s on 4 vCPUs (AMD EPYC 9755).", "relaxations with a learned potential, and not DFT, 12 runs (106 atoms): 8 to 17 s each on one shared H100.", "relaxations at each charge, in r²SCAN at the searches' cutoff, in our DFT code (106 atoms): 289 s on one H100.", "relaxations at each charge, in r²SCAN at the searches' cutoff, in our DFT code, 7 runs (106 atoms): 75 to 2,417 s each on 4 vCPUs (AMD EPYC 9755).", "relaxations of the film with the guest taken out, in r²SCAN at the searches' cutoff, in our DFT code, 3 runs (105 atoms): 398 to 1,601 s each on 4 vCPUs (AMD EPYC 9755).", "single points in r²SCAN, with the search for lower states, in our DFT code, 3 runs (105 atoms): 166 to 566 s each on 8 vCPUs (AMD EPYC 9755).", "single points in r²SCAN, then r²SCAN+rVV10, then PBEsol, with the search for lower states, in our DFT code, 7 runs (105 to 106 atoms): 104 to 910 s each on 8 vCPUs (AMD EPYC, AMD EPYC 9755).", "single points in HSE06, then DD-PBE0, with the search for lower states, in our DFT code (105 atoms): 17 s on one H200.", "single points in HSE06, then DD-PBE0, with the search for lower states, in our DFT code, 6 runs (106 atoms): 15 to 65 s each on one H100.", "the free atom in r²SCAN, in our DFT code (1 atoms): 62 s on 8 vCPUs (AMD EPYC).", "the free atom in r²SCAN+rVV10, in our DFT code (1 atoms): 88 s on 8 vCPUs (AMD EPYC).", "the free atom in PBEsol, in our DFT code (1 atoms): 135 s on 8 vCPUs (AMD EPYC).", "the free atom in HSE06, in our DFT code (1 atoms): 79 s on 8 vCPUs (AMD EPYC).", "the free atom in DD-PBE0, in our DFT code (1 atoms): 191 s on 8 vCPUs (Intel Xeon Platinum 8259CL).", "the guest's own crystal, relaxed in r²SCAN, in our DFT code (1 atoms): 11 s on 8 vCPUs (AMD EPYC).", "the guest's own crystal, relaxed in r²SCAN+rVV10, in our DFT code (1 atoms): 13 s on 8 vCPUs (AMD EPYC).", "the guest's own crystal, relaxed in PBEsol, in our DFT code (1 atoms): 10 s on 8 vCPUs (AMD EPYC)."]}